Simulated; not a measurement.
{"reaction": "Zr(NHEt)(NMe2)3 → Zr(NMe2)3 + NHEt", "what": "Loss of NHEt from tris(dimethylamido)(ethylamido)zirconium as a radical, in the gas", "ligands": {"NHEt": "ethylamido", "NMe2": "dimethylamido"}, "about": "Each species is calculated as one uncharged molecule in vacuum, in its lowest form found, whatever its form in a real solid, liquid or vapour. Molecules are chosen to fill series, and some have never been made.", "series": ["Loss of NHEt from M(NHEt)(NMe2)3 as a radical, in the gas", "Loss of X from Zr(NMe2)3X as a radical, in the gas"], "method": {"program": "The DFT code, in Gaussian basis sets, with all electrons and scalar relativity (X2C).", "structures": "Shapes, conformers and spins were searched with the learned potential OrbMol-v2. The lowest few of each spin were then relaxed in PBE0-D3(BJ), which also gave the harmonic vibrations. That used x2c-TZVPPall on C and H, and the energies' basis on other atoms.", "energies": "Single points on those structures, each with a search for lower electronic states, in x2c-TZVPPall (quadruple zeta from K on) with added diffuse functions, and with no counterpoise correction. Open shells are unrestricted, and so is a singlet where that lowers it. Each species has the spin that is lowest in ωB97M-V, which is the main method. ωB97M(2) is a double hybrid. Its second-order term can fail badly for a partly filled d shell, above all in the first row.", "CCSD(T)": "On restricted Hartree–Fock orbitals, in x2c-TZVPPall, plus MP2's change on going to x2c-QZVPPall with added diffuse functions. Hf to Hg instead have cc-pwCVTZ-PP and cc-pwCVQZ-PP, with core potentials. The valence is correlated, with any shells just under it, and the rest is frozen. It isn't extrapolated to a complete basis.", "thermal_terms": "An ideal gas at 1 bar, of rigid rotors with PBE0-D3(BJ)'s unscaled harmonic vibrations. The entropy of modes under about 100 cm⁻¹ is damped by Grimme's formula. Only one conformer counts, so entropies and free energies of floppy molecules are rough. All the methods share these terms, and the spin–orbit shift.", "charges_and_bond_orders": "Intrinsic charges and spin populations come from the DFT code's own form of intrinsic atomic orbitals, and bond orders are Wiberg–Mayer indices in similar orbitals.", "spin_orbit_coupling": "Its shift is that of self-consistent two-component PBE0, in a triple-zeta basis with spin–orbit core potentials on heavy atoms. A light degenerate radical has its first-order lowering instead, and a free F, Cl or Br atom has its hydride's shift plus that lowering (an atom's from the DFT code's built-in PBE atom)."}, "check_against_measurements": "This reaction counts as unchecked, as the check had too few cases like it. On 30 measured transition metals' bond enthalpies (nearly all to F, Cl or methyl, and none of them to Zr or Hf), ωB97M-V is off by a mean of 18 kJ/mol (4.8%), and passes the marks that were set beforehand.", "check_of_the_search": "Of 139 random reactions that were searched again, with 2.5 times the effort and other random starts, 0 of 263 species and 2 of 32 saddles came out over 4 kJ/mol lower. The largest fall in a barrier was 41 kJ/mol (13%). The reaction enthalpies moved by a mean of 0.1 kJ/mol (0.04%). That leaves out 1 whose repeat hadn't ended.", "products_less_reactants": {"enthalpy_at_298_K_kJ_per_mol": {"ωB97M-V": 391.1, "PBE0-D3(BJ)": 373.4, "r²SCAN-D4": 363.2, "ωB97M(2)": 392.3, "CCSD(T)": 390.9}, "agreement": "The 5 values agree on its sign. They span 29 kJ/mol, or 7% of ωB97M-V's.", "its_parts_kJ_per_mol": {"ωB97M-V electronic energy": 400.6, "spin–orbit shift": 0.0, "PBE0-D3(BJ) zero-point energy": -9.2, "heating to 298 K": -0.3}, "PBE0-D3(BJ)_entropy_at_298_K_J_per_mol_K": 170, "ωB97M-V_Gibbs_energy_at_1_bar_kJ_per_mol": {"298 K": 340, "500 K": 303, "700 K": 266}, "D3(BJ)_dispersion's_part_of_PBE0's_value_kJ_per_mol": 18.9}, "the_broken_bond_in_PBE0-D3(BJ)": {"ligand": "NHEt", "distances_Å": {"Zr–N": 2.063}, "bond_order": 0.94, "relaxed_force_constant_N_per_m": 265, "ligand's_intrinsic_charge_e": -0.39, "ligand's_Bader_charge_e": -0.62, "electronic_energy_to_part_the_unrelaxed_fragments_kJ_per_mol": 411, "their_relaxation_afterwards_kJ_per_mol": {"the rest": -22, "the ligand": -6}}, "ceilings_on_the_rate": {"method": "A rough ceiling, as no path was searched: the equilibrium constant, times the rate at which the two products would rejoin if every collision of hard spheres 5 Å across did so, and at most kT/h. A barrier to rejoining, a change of spin or the need to line up makes the real rate lower, perhaps by powers of ten. It's the forward rate alone, in the high-pressure limit, so a small molecule at a reactor's pressure can be far slower, and a surface far faster. The rates aren't checked against measurements, and an error of 10 kJ/mol changes one 8-fold at 300 °C. The methods share their entropies, whose error can be tenfold too, and isn't in the spread.", "200 °C": {"log10_of_the_rate_per_s": {"ωB97M-V": -24.2, "PBE0-D3(BJ)": -22.2, "r²SCAN-D4": -21.1, "ωB97M(2)": -24.3, "CCSD(T)": -24.2}, "spread_across_methods_in_powers_of_ten": 3.2, "in_ωB97M-V": {"set_by": "the products' parting", "ΔH_kJ_per_mol": 389, "log10_of_the_prefactor_of_exp(−ΔH/RT)_per_s": 18.8}}, "300 °C": {"log10_of_the_rate_per_s": {"ωB97M-V": -16.6, "PBE0-D3(BJ)": -15.0, "r²SCAN-D4": -14.1, "ωB97M(2)": -16.7, "CCSD(T)": -16.6}, "spread_across_methods_in_powers_of_ten": 2.6, "in_ωB97M-V": {"set_by": "the products' parting", "ΔH_kJ_per_mol": 388, "log10_of_the_prefactor_of_exp(−ΔH/RT)_per_s": 18.7}}, "400 °C": {"log10_of_the_rate_per_s": {"ωB97M-V": -11.3, "PBE0-D3(BJ)": -9.9, "r²SCAN-D4": -9.1, "ωB97M(2)": -11.4, "CCSD(T)": -11.3}, "spread_across_methods_in_powers_of_ten": 2.3, "in_ωB97M-V": {"set_by": "the products' parting", "ΔH_kJ_per_mol": 387, "log10_of_the_prefactor_of_exp(−ΔH/RT)_per_s": 18.7}}}, "species": [{"species": "Zr(NHEt)(NMe2)3", "name": "tris(dimethylamido)(ethylamido)zirconium", "formula": "C8H24N4Zr", "spin": "singlet", "starts_relaxed": {"by the learned potential": 40, "by DFT, until clearly higher": 2}, "in_PBE0-D3(BJ)": {"bonds_to_the_centre": [{"ligand": "NHEt", "count": 1, "distances_Å": {"Zr–N": 2.063}, "bond_order": 0.94, "relaxed_force_constant_N_per_m": 265, "ligand's_intrinsic_charge_e": -0.39}, {"ligand": "NMe2", "count": 2, "distances_Å": {"Zr–N": 2.042}, "bond_order": 0.96, "relaxed_force_constant_N_per_m": 274, "ligand's_intrinsic_charge_e": -0.33}, {"ligand": "NMe2", "count": 1, "distances_Å": {"Zr–N": 2.052}, "bond_order": 0.95, "relaxed_force_constant_N_per_m": 279, "ligand's_intrinsic_charge_e": -0.34}], "angles_degrees": {"N–Zr–N": [107, 108, 110, 111]}, "centre's_charge_e": {"intrinsic": 1.39, "Bader": 2.4}, "dipole_moment_D": 0.51, "highest_filled_level_eV": -5.76, "orbital_gap_eV": 5.46, "zero_point_energy_kJ_per_mol": 852.7, "entropy_at_298_K_J_per_mol_K": 632, "strongest_harmonic_infrared_bands_[cm⁻¹,km/mol]": [[544, 163], [982, 370], [1217, 137], [2961, 673], [2995, 300]], "atoms_Å": "Zr 0.000 0.000 0.000; C 2.518 3.332 -0.080; C 1.402 2.704 0.740; N 0.410 2.020 -0.062; H 2.114 4.073 -0.775; H 3.036 2.571 -0.666; H 3.247 3.836 0.560; H 1.844 1.980 1.436; H 0.940 3.477 1.371; H -0.029 2.661 -0.712; C -2.271 0.053 -1.835; N -0.987 -0.585 -1.689; C -0.677 -1.483 -2.766; H -2.475 0.723 -0.988; H -2.333 0.664 -2.748; H -3.096 -0.674 -1.867; H 0.303 -1.939 -2.612; H -0.660 -0.969 -3.738; H -1.414 -2.296 -2.845; C 2.286 -1.862 1.216; N 1.779 -0.988 0.193; C 2.749 -0.723 -0.841; H 1.526 -2.032 1.980; H 3.176 -1.441 1.709; H 2.579 -2.841 0.809; H 3.663 -0.257 -0.441; H 2.344 -0.036 -1.594; H 3.053 -1.639 -1.368; C -0.916 0.233 2.916; N -1.107 -0.457 1.666; C -2.202 -1.390 1.722; H -0.089 0.946 2.848; H -0.682 -0.464 3.734; H -1.809 0.800 3.216; H -3.151 -0.896 1.982; H -2.031 -2.173 2.475; H -2.339 -1.885 0.757"}}, {"species": "Zr(NMe2)3", "name": "tris(dimethylamido)zirconium", "formula": "C6H18N3Zr", "spin": "doublet", "⟨S²⟩_in_ωB97M-V": 0.752, "starts_relaxed": {"by the learned potential": 32, "by DFT, until clearly higher": 1}, "in_PBE0-D3(BJ)": {"bonds_to_the_centre": [{"ligand": "NMe2", "count": 3, "distances_Å": {"Zr–N": 2.038}, "bond_order": 1.01, "relaxed_force_constant_N_per_m": 280, "ligand's_intrinsic_charge_e": -0.32}], "angles_degrees": {"N–Zr–N": [120]}, "centre's_charge_e": {"intrinsic": 0.97, "Bader": 1.82}, "centre's_intrinsic_spin_population": 1.06, "dipole_moment_D": 0.15, "highest_filled_level_eV": -3.89, "orbital_gap_eV": 3.01, "zero_point_energy_kJ_per_mol": 639.4, "entropy_at_298_K_J_per_mol_K": 526, "strongest_harmonic_infrared_bands_[cm⁻¹,km/mol]": [[549, 135], [982, 383], [1288, 153], [2968, 727], [3006, 228]], "atoms_Å": "Zr 0.000 0.000 0.000; C 1.768 2.464 -0.883; N 0.737 1.900 -0.054; C 0.171 2.877 0.843; H 2.158 1.722 -1.584; H 1.389 3.305 -1.481; H 2.613 2.841 -0.289; H 0.935 3.313 1.503; H -0.584 2.424 1.495; H -0.311 3.705 0.303; C -2.217 -1.719 1.071; N -1.838 -0.353 0.808; C -2.877 0.574 1.168; H -1.401 -2.409 0.830; H -3.095 -2.025 0.484; H -2.457 -1.877 2.132; H -3.108 0.536 2.243; H -2.591 1.600 0.924; H -3.810 0.362 0.627; C 2.380 -1.300 -1.291; N 0.989 -1.499 -0.965; C 0.509 -2.780 -1.409; H 2.557 -1.315 -2.376; H 3.017 -2.074 -0.840; H 2.740 -0.338 -0.911; H -0.555 -2.899 -1.192; H 0.632 -2.901 -2.495; H 1.046 -3.610 -0.926"}}, {"species": "NHEt", "name": "ethylaminyl radical", "formula": "C2H6N", "smiles": "CC[NH]", "spin": "doublet", "⟨S²⟩_in_ωB97M-V": 0.754}], "run_times": ["search over shapes, conformers and spins, with the learned potential OrbMol-v2, 3 runs (9 to 37 atoms): 15 to 655 s each on 4 vCPUs (AMD EPYC, Intel Xeon).", "PBE0-D3(BJ) relaxations and vibrations, in the DFT code, 2 runs (28 to 37 atoms): 262 to 1,051 s each on 16 vCPUs (AMD EPYC, Intel Xeon).", "single points in four functionals, with PBE0's charges and bond orders, in the DFT code, 2 runs (28 to 37 atoms): 202 to 306 s each on 16 vCPUs (AMD EPYC).", "PBE0-D3(BJ) relaxations and vibrations, in the DFT code (9 atoms): 27 s on 4 vCPUs (AMD EPYC).", "single points in four functionals, with PBE0's charges and bond orders, in the DFT code (9 atoms): 35 s on 4 vCPUs (AMD EPYC).", "PBE0 single points without and with spin–orbit coupling, in the DFT code (37 atoms): 36 s on 16 vCPUs (AMD EPYC).", "CCSD(T) in a triple-zeta basis, and MP2 in a quadruple-zeta one, in the DFT code, 2 runs (28 to 37 atoms): 72 to 113 s each on one H200.", "PBE0 single points without and with spin–orbit coupling, in the DFT code (28 atoms): 133 s on 8 vCPUs (AMD EPYC).", "PBE0 single points without and with spin–orbit coupling, in the DFT code (9 atoms): 22 s on 4 vCPUs (AMD EPYC).", "CCSD(T) in a triple-zeta basis, and MP2 in a quadruple-zeta one, in the DFT code (9 atoms): 43 s on 8 vCPUs (AMD EPYC).", "PBE0-D3(BJ) single points of the two unrelaxed fragments, in the DFT code (28 atoms): 46 s on 8 vCPUs (AMD EPYC)."]}